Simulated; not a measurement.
{"formula": "LaMg2N2", "space_group": "P-3m1", "property": "optical response and colour of a metal", "method": {"name": "r²SCAN", "program": "dft", "known_error": "In our tests on 21 metals, its reflectance near 633 nm missed the measured one by 4 percentage points in the median, but by 19 to 28 in copper, TiN and AuAl₂, and in an earlier test by 38 in VN."}, "notes": ["The spectrum is that of independent particles, without local fields or spin–orbit coupling. The free electrons' damping isn't calculated, but taken as 0.1 eV. The transitions between bands are smeared by 0.1 eV, and their lifetimes, which would smooth peaks and dips, are left out.", "A reflectance is a flat surface's at normal incidence, and the colour is that of its mirror reflection in daylight. They and ε are means over polarisations. The film is free-standing and has that mean ε, and the sunlight is AM1.5G. The sphere is far smaller than the wavelength, and a value for a range is a mean over photon energy. The dip is the lowest clear local minimum from 390 to 750 nm, and its place is only rough.", "r²SCAN misplaces the f levels of La, so the transitions from or to them are unreliable.", "The lowest plasmon is taken as the first energy at which ε₁ rises through zero with an ε₂ under 2, or under 5 if that zero is sharp. The strongest peak of energy loss can lie far higher."], "values": {"unscreened_plasma_energy_of_free_electrons_eV": 4.05, "least_unscreened_plasma_energy_over_polarisations_eV": 0.45, "polarisation_of_plasmon_and_onset": "across c", "lowest_plasmon_eV": 1.99, "interband_onset_eV": 1.17, "width_of_clear_window_above_plasmon_eV": 0.0, "reflectance_percent": {"450 nm": 23, "550 nm": 15, "633 nm": 24, "650 nm": 29}, "permittivity_at_633_nm": {"ε1": 3.2, "ε2": 1.3}, "dip_in_reflectance": {"wavelength_nm": 580, "reflectance_percent": 13}, "interband_ε2": {"0.5 eV": 0.0, "0.75 eV": 0.0, "1 eV": 0.04, "1.25 eV": 1.3, "1.5 eV": 1.8, "2 eV": 1.0, "3 eV": 3.6, "5 eV": 5.9}, "colour_CIELAB": {"L*": 48, "a*": 8, "b*": -11, "C*": 13}, "sunlight_absorbed_by_an_opaque_piece_percent": 59, "daylight_through_a_10_nm_film_percent": 79, "width_of_hyperbolic_range_eV": 1.43, "absorption_of_a_small_sphere_in_water_um2_per_um3": {"400 to 700 nm": 13, "700 to 1350 nm": 21}, "mean_interband_ε2_from_800_to_2500_nm": 0.61}, "structure": {"cell": {"a": 3.561, "c": 6.49}, "sites": [["La", "1a", 0, 0, 0], ["Mg", "2d", "1/3", "2/3", 0.3687], ["N", "2d", "1/3", "2/3", 0.7134]], "relaxed_in": "r²SCAN", "starting_structure": "a calculated one from the Open Quantum Materials Database"}, "ground_state": {"method": "r²SCAN", "program": "dft", "energy_above_hull_meV_per_atom": 149, "magnetic_order": "none"}, "notes_on_the_results": {"notes": ["The free electrons' plasma energy is 4.05 eV (5.0 across c and 0.4 along c). The plasmon is given for light polarised across c, where the crystal conducts best. With the transitions between bands, the lowest plasmon lies at 1.99 eV, where that polarisation's ε₁ rises through zero and ε₂, with the free electrons' part, is 1.4. By axis, the lowest plasmons are: 1.99 eV across c and none under 8 eV (a zero at 0.13 eV is too damped) along c.", "Up to 8 eV, the mean ε₂ of the transitions between bands has local peaks of 1.9 at 1.4 eV, 5.2 at 2.7 eV, 8.7 at 5.4 eV and 8.1 at 7.5 eV. For light polarised across c, the ε₂ of the transitions between bands first reaches 1 at 1.17 eV. It is over 1 at the plasmon, so no clear window, in which it would stay under 1, opens there.", "At 633 nm, by axis, ε is −0.22 + 1.5i across c and 10 + 0.85i along c. Depending on the polarisation, it reflects 22% across c and 27% along c, a contrast of 6 points by the unrounded values.", "Between 0.5 and 5 eV, a small sphere of it in water absorbs with its most prominent peak at 1.66 eV, where its cross-section for each volume is 45 μm² per μm³ and ε is −2.8 + 2.4i for the polarisation that absorbs most. The sphere's plasmon needs ε₁ near −3.5 and a small ε₂.", "From 0.3 eV, the lowest energy that is looked at, to 1.73 eV the crystal is hyperbolic: ε₁ is negative for one polarisation and positive for another, and in both larger in size than ε₂. The loss matters least at 0.93 eV, where ε is −21 + 3.0i across c and 7.9 + 0.03i along c. Its upper end is set by the negative ε₁, and just beyond it ε is −2.1 + 2.1i across c."]}, "run_times": {"this_property": ["r²SCAN single point with independent-particle optics (5 atoms, 1,029 k-points, 56 bands, k·p interpolation between the k-points): 15 s on 4 vCPUs (AMD EPYC)."]}}